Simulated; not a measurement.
{"conductor": "NiSi2 (fluorite)", "space_group": "Fm-3m (225)", "shape": "a free-standing (100) film with both faces ending in Si", "atoms_in_the_bare_cut's_repeat": "Ni6Si14", "nominal_thickness_nm_at_r²SCAN's_lattice": 1.79, "series": ["The (100) films of NiSi2 (fluorite) with both faces ending in Si", "Conductors' bare films of about 1.8 nm in thickness"], "about": "The ballistic conductance counts the channels that are open along the current, with the atoms at rest. It's the most that this perfect periodic structure could pass, with ideal contacts, and isn't a resistivity: a real line conducts far less once it's longer than a mean free path, and roughness can scatter its surface's states most.", "method": "Plane-wave PAW DFT in VASP, in r²SCAN, PBEsol and RPBE, at 450 eV, with the datasets Si and Ni, about 15 Å of vacuum and no dipole correction. The structure is r²SCAN's, and in PBEsol and RPBE it's scaled evenly to that method's own bulk volume, without being relaxed again. The self-consistent run, which gives the work function, has a Gaussian smearing of 0.06 eV, and k-points that span 60 Å or more. In its fixed potential we took the bands and their slopes at 606 k-points in r²SCAN, on a mesh that is 3 times as fine near the Fermi level. Our own script then continued each level linearly across its cell of that mesh, found the chemical potential at 300 K, and averaged the number of open channels over the electrons' energies. The bulk's values are calculated likewise, along the same direction. The nominal thickness is that of a layer that holds the conductor's atoms at the bulk's mean volume for an atom. The excess energy is at 0 K, over as much of the bulk crystal as its atoms make, with the rest as diamond Si. That is a lower bound, as the conductor may form a richer compound before it can stand beside that element. 1 fΩ m² is 10⁻¹⁵ Ω m², and one quantum is 77.5 µS.", "structure_found_by": "It's a flat cut through the crystal. It keeps r²SCAN's bulk lattice along its plane, in the shortest repeat. PBEsol relaxed all its atoms, both as cut and from a shaken start with no symmetry. The shaken one ended no lower, to within 7 meV, so r²SCAN then relaxed the other. Longer repeats and other packings weren't searched, so it needn't be the lowest form, and a real film might reconstruct or break up. r²SCAN's relaxation has 0.1 eV of smearing, and k-points that span 40 Å or more. With those it also tried a start with parallel moments and one with mixed signs. No moment of 0.1 μB stayed that lowers the cell by 3 meV, so the final runs start with no spin.", "tests": "Our sums gave free electrons' exact conductance within 1% in one, two and three dimensions, but they can miscount at a node or a small gap, usually upwards, unless the mesh there is very fine. Several metals' bulk conductances are within about 1% of those that a second code, our DFT code, gave by another method, and CoSi's and CuAl2's within 3%. A finer mesh moved most tested bulks' by at most about 1%. In seven films, of Cu, Ru, Mo, NiAl, MoP, CoSi and NbAs, a cutoff of 600 eV, 5 Å more vacuum, denser k-points or a finer mesh for the bands moved r²SCAN's conductance by at most 1.1%, its excess energy by 0.4% and its work function by 0.03 eV (0.7%). ", "lab_check": "The conductance hasn't been checked against measurements. The work functions missed our check, on 24 clean faces of ten elements, in films of 1.5 nm or more, against Derry, Kern and Worth's recommended values (as arXiv:1902.07811 quotes them). On average r²SCAN's were 0.28 eV (5.9%) off, PBEsol's 0.20 eV (4.2%) and RPBE's 0.41 eV (8.7%), mostly too low, where our mark was 5%. Their changes between faces were 38 to 43% off, against a mark of 35%, though about 89% had the right sign.", "results": {"r²SCAN": {"ballistic_conductance_along": {"[011]": {"in_quanta_of_2e2_over_h_per_nm_of_width": 13.5, "per_area_of_the_cross_section_per_fOhm_m2": 0.583, "the_bulk's_per_fOhm_m2": 0.551, "over_the_bulk's": 1.06, "quanta_with_the_chemical_potential_shifted_by_eV": {"-0.2": 13.6, "-0.1": 13.4, "+0.1": 14.5, "+0.2": 15.3}, "conductivity_over_the_bulk's_if_all_states_had_one_lifetime": 1.12}, "[001]": {"in_quanta_of_2e2_over_h_per_nm_of_width": 13.6, "per_area_of_the_cross_section_per_fOhm_m2": 0.585, "the_bulk's_per_fOhm_m2": 0.522, "over_the_bulk's": 1.12, "quanta_with_the_chemical_potential_shifted_by_eV": {"-0.2": 14.3, "-0.1": 13.8, "+0.1": 14.0, "+0.2": 14.5}, "conductivity_over_the_bulk's_if_all_states_had_one_lifetime": 1.12}}, "density_of_states_at_the_chemical_potential_per_eV_and_atom_of_the_conductor": 0.296, "the_bulk's_density_of_states": 0.272, "work_function_eV": 4.89, "excess_energy_eV_per_atom": 0.151, "excess_energy_per_nominal_surface_J_m2": 1.67}, "PBEsol": {"lengths_scaled_by": 1.0016, "ballistic_conductance_along": {"[011]": {"in_quanta_of_2e2_over_h_per_nm_of_width": 14.4, "per_area_of_the_cross_section_per_fOhm_m2": 0.621, "the_bulk's_per_fOhm_m2": 0.584, "over_the_bulk's": 1.06, "quanta_with_the_chemical_potential_shifted_by_eV": {"-0.2": 14.2, "-0.1": 14.4, "+0.1": 16.1, "+0.2": 16.3}, "conductivity_over_the_bulk's_if_all_states_had_one_lifetime": 1.06}, "[001]": {"in_quanta_of_2e2_over_h_per_nm_of_width": 14.4, "per_area_of_the_cross_section_per_fOhm_m2": 0.62, "the_bulk's_per_fOhm_m2": 0.552, "over_the_bulk's": 1.12, "quanta_with_the_chemical_potential_shifted_by_eV": {"-0.2": 14.9, "-0.1": 14.9, "+0.1": 15.4, "+0.2": 15.3}, "conductivity_over_the_bulk's_if_all_states_had_one_lifetime": 1.06}}, "density_of_states_at_the_chemical_potential_per_eV_and_atom_of_the_conductor": 0.358, "the_bulk's_density_of_states": 0.29, "work_function_eV": 4.81, "excess_energy_eV_per_atom": 0.136, "excess_energy_per_nominal_surface_J_m2": 1.5}, "RPBE": {"lengths_scaled_by": 1.0172, "ballistic_conductance_along": {"[011]": {"in_quanta_of_2e2_over_h_per_nm_of_width": 15.6, "per_area_of_the_cross_section_per_fOhm_m2": 0.662, "the_bulk's_per_fOhm_m2": 0.595, "over_the_bulk's": 1.11, "quanta_with_the_chemical_potential_shifted_by_eV": {"-0.2": 14.5, "-0.1": 15.0, "+0.1": 16.8, "+0.2": 16.6}, "conductivity_over_the_bulk's_if_all_states_had_one_lifetime": 1.06}, "[001]": {"in_quanta_of_2e2_over_h_per_nm_of_width": 15.6, "per_area_of_the_cross_section_per_fOhm_m2": 0.662, "the_bulk's_per_fOhm_m2": 0.569, "over_the_bulk's": 1.16, "quanta_with_the_chemical_potential_shifted_by_eV": {"-0.2": 15.3, "-0.1": 15.5, "+0.1": 16.0, "+0.2": 15.5}, "conductivity_over_the_bulk's_if_all_states_had_one_lifetime": 1.06}}, "density_of_states_at_the_chemical_potential_per_eV_and_atom_of_the_conductor": 0.414, "the_bulk's_density_of_states": 0.3, "work_function_eV": 4.67, "excess_energy_eV_per_atom": 0.126, "excess_energy_per_nominal_surface_J_m2": 1.35}}, "agreement_on_the_conductance_per_area": {"[011]": {"range_across_methods_as_percent_of_their_mean": 13, "it_is": "above the bulk's in every method"}, "[001]": {"range_across_methods_as_percent_of_their_mean": 12, "it_is": "above the bulk's in every method"}}, "inside_the_film": {"about": "In r²SCAN. The shares of the conductance along [011] weigh each state by its projections on the atoms' spheres, which favour d orbitals.", "layers": 13, "spacings_of_the_top_layers_in_the_bulk_and_here_A": [[1.346, 1.504], [1.346, 1.249], [1.346, 1.36]], "percent_of_the_conductance_by_layer_from_the_top": [["Si2", 14.4], ["Ni", 11.9], ["Si2", 4.1], ["Ni", 7.5], ["Si2", 4.0], ["Ni", 6.2], ["Si2", 3.5], ["Ni", 6.2], ["Si2", 4.0], ["Ni", 7.5], ["Si2", 4.1], ["Ni", 11.9], ["Si2", 14.4]]}, "structure_in_r²SCAN": {"repeat_A": [[3.8064, 0.0, 0.0], [0.0, 3.8064, 0.0]], "currents'_directions": {"[011]": [1.0, 0.0, 0.0], "[001]": [0.707, 0.707, 0.0]}, "atoms_A": [["Si", 3.806, 1.903, 7.456], ["Si", 1.903, 0.0, 7.456], ["Ni", 1.903, 1.903, 8.961], ["Si", 1.903, 0.0, 10.21], ["Si", 3.806, 1.903, 10.21], ["Ni", 3.806, 0.0, 11.57], ["Si", 3.806, 1.903, 12.875], ["Si", 1.903, 0.0, 12.875], ["Ni", 1.903, 1.903, 14.22], ["Si", 1.903, 0.0, 15.55], ["Si", 3.806, 1.903, 15.55], ["Ni", 3.806, 0.0, 16.88], ["Si", 3.806, 1.903, 18.225], ["Si", 1.903, 0.0, 18.225], ["Ni", 1.903, 1.903, 19.53], ["Si", 1.903, 0.0, 20.89], ["Si", 3.806, 1.903, 20.89], ["Ni", 3.806, 0.0, 22.139], ["Si", 3.806, 1.903, 23.644], ["Si", 1.903, 0.0, 23.644]]}, "run_times": ["r²SCAN relaxation of a bulk crystal, in VASP, 4 runs (2 to 3 atoms): 14 to 37 s each on 16 vCPUs (AMD EPYC, Intel Xeon).", "r²SCAN bands of a bulk crystal, in VASP (3 atoms): 272 s on 32 vCPUs (AMD EPYC).", "PBEsol relaxation of a bulk crystal, in VASP, 4 runs (2 to 3 atoms): 5 to 131 s each on 16 vCPUs (AMD EPYC, Intel Xeon).", "PBEsol bands of a bulk crystal, in VASP (3 atoms): 109 s on 32 vCPUs (AMD EPYC).", "RPBE relaxation of a bulk crystal, in VASP, 4 runs (2 to 3 atoms): 10 to 18 s each on 16 vCPUs (AMD EPYC, Intel Xeon).", "RPBE bands of a bulk crystal, in VASP (3 atoms): 127 s on 32 vCPUs (AMD EPYC).", "PBEsol relaxation of a film, in VASP, 2 runs (20 atoms): 199 to 997 s each on 16 vCPUs (AMD EPYC, Intel Xeon).", "r²SCAN relaxation of a film, in VASP (20 atoms): 485 s on 16 vCPUs (AMD EPYC).", "r²SCAN single point of a film, in VASP, 2 runs (20 atoms): 636 to 695 s each on 16 vCPUs (AMD EPYC, Intel Xeon).", "r²SCAN bands of a film, in VASP (20 atoms): 9,906 s on 16 vCPUs (AMD EPYC).", "r²SCAN single point of a bulk crystal, in VASP, 2 runs (2 to 3 atoms): 27 to 56 s each on 16 vCPUs (AMD EPYC, Intel Xeon).", "PBEsol bands of a film, in VASP (20 atoms): 3,326 s on 16 vCPUs (AMD EPYC).", "PBEsol single point of a bulk crystal, in VASP, 2 runs (2 to 3 atoms): 9 to 50 s each on 16 vCPUs (AMD EPYC, Intel Xeon).", "RPBE bands of a film, in VASP (20 atoms): 5,159 s on 16 vCPUs (AMD EPYC).", "RPBE single point of a bulk crystal, in VASP, 2 runs (2 to 3 atoms): 9 to 28 s each on 16 vCPUs (AMD EPYC, Intel Xeon)."]}